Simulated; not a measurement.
{"formula": "Mg2RhAu", "space_group": "P4/mmm", "property": "electric field gradients and quadrupole couplings", "method": {"name": "r²SCAN", "program": "dft", "known_error": "These runs use's own PAW data, which differ from the ground state's."}, "notes": ["The gradients are for atoms at rest. Vzz is the tensor's principal value of largest size. A coupling is the size of eQVzz/h, for the isotope's tabulated quadrupole moment Q (Stone, IAEA, INDC(NDS)-0833, 2021).", "Spin–orbit coupling is left out, which can move the gradients at and beside Au. In our tests it moved some heavy elements' by next to nothing, and Bi's in Bi₂Se₃ by over half."], "caution": "Some of these results are doubtful; see the notes after them.", "structure": {"cell": {"a": 3.238, "c": 6.075}, "sites": [["Mg", "2g", 0, 0, 0.234], ["Rh", "1c", 0.5, 0.5, 0], ["Au", "1d", 0.5, 0.5, 0.5]], "relaxed_in": "r²SCAN", "starting_structure": "a calculated one from the Open Quantum Materials Database"}, "values": {"sites": {"Mg": {"Vzz_1e21_V_per_m2": 0.4, "asymmetry": 0.0, "isotope": "25Mg", "quadrupole_coupling_size_MHz": 1.92, "highest_NQR_line_MHz": 0.577}, "Rh": {"Vzz_1e21_V_per_m2": 1.47, "asymmetry": 0.0}, "Au": {"Vzz_1e21_V_per_m2": -22.4, "asymmetry": 0.0, "Vzz_axis": "along c (towards a neighbouring Rh)", "isotope": "197Au", "quadrupole_coupling_size_MHz": 296, "highest_NQR_line_MHz": 148}}}, "ground_state": {"method": "r²SCAN", "program": "dft", "energy_above_hull_meV_per_atom": 0, "magnetic_order": "none"}, "notes_on_the_results": {"notes": ["By Löwdin's projections in the DFT code, Au's d orbitals hold 9.81 electrons, and dxy + dx²−y² − (dxz + dyz)/2 − dz² is +0.03, with z along the axis of Vzz. These counts move charge from anions to cations, so they compare only between sites with like neighbours, and to about 0.03 electron. A positive imbalance makes Vzz more positive, but uneven p orbitals, which aren't counted, often outweigh it.", "The gradient at Au is less sure than the known error says. Those of linear gold(I) were 11 to 38% too small, and those of square-planar gold(III) up to 1.9 mm/s off, most of all where the measured one is near zero.", "At Mg and Rh, a coarser mesh of k-points may change the gradient by up to a quarter, or by 0.04 × 10²¹ V/m² where it is small.", "The remaining notes are on the crystal's structure and ground state.", "Learned potentials relaxed some other structures of this formula and put them higher, and DFT didn't calculate them, so one may still be lower."]}, "run_times": {"this_property": ["r²SCAN single point with electric field gradients (4 atoms, 15,028 k-points): 70 s on 4 vCPUs (Intel Xeon).", "r²SCAN single point with electric field gradients on a coarser k-mesh as a check (4 atoms, 6,084 k-points): 22 s on 4 vCPUs (Intel Xeon).", "r²SCAN single point (4 atoms, 3,388 k-points): 17 s on 4 vCPUs (AMD EPYC).", "Together these used 7.3 vCPU-minutes."]}}